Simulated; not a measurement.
{"formula": "Y6GaTe5", "space_group": "C2/m", "property": "surface energy and work function", "of": {"face": "(1 3 1)", "termination": "Y, with Y4GaTe5 at 0.22 Å beneath it as cut"}, "method": {"name": "r²SCAN+rVV10 on a slab", "program": "dft", "known_error": "In our r²SCAN tests, work functions were 0.2 eV too low on average and up to 0.7 (37 faces of 16 crystals), and five elements' mean surface energies within 21% of measurement; compounds' are untested."}, "notes": ["The surface stress is rough: in our test on one face of a metal, it went from 0.8 to 1.9 N/m with the mesh and the thickness.", "The cut breaks 8.9 Y–Te (3.07 to 3.20 Å) and 1.8 Y–Ga (2.84 Å) bonds per nm², for the two new faces together.", "The slab is bare and stoichiometric. A learned potential (PET-OMat) chose its cut and starting positions, from which r²SCAN+rVV10 relaxed it. A reconstruction may have been missed, and no other thickness was tried.", "The values leave out spin–orbit coupling."], "structure": {"cell": {"a": 7.507, "b": 12.948, "c": 7.498, "beta": 109.34}, "sites": [["Y", "4i", 0.2271, 0, 0.7612], ["Y", "8j", 0.2311, 0.1547, 0.2319], ["Ga", "2a", 0, 0, 0], ["Te", "2d", 0, 0.5, 0.5], ["Te", "4g", 0, 0.3355, 0], ["Te", "4h", 0, 0.1756, 0.5]], "relaxed_in": "r²SCAN+rVV10", "starting_structure": "a calculated one from the Alexandria database", "slab": {"atoms": 48, "thickness_A": 12.2, "surface_cell": {"a": 9.67, "b": 12.24, "gamma": 71.6}}}, "values": {"surface_energy_J_per_m2": 0.69, "work_function_eV": 3.16, "tensile_surface_stress_averaged_over_directions_N_per_m": 1.3, "outer_atoms_move_out_from_slab_middle_A": {"Y": -0.5}}, "ground_state": {"method": "r²SCAN+rVV10", "program": "dft", "energy_above_hull_meV_per_atom": 0, "magnetic_order": "none"}, "run_times": {"this_property": ["The learned potential PET-OMat, first guess at the structure, which DFT may not use (12 atoms): 10 s on 4 vCPUs (Intel Xeon).", "The learned potential PET-OMat, screening and relaxations of candidate slabs, 3 runs (at most 112 atoms): from 34 s (1 face) to 3.4 min (17 faces) on 16 vCPUs, summing to 4.8 min.", "r²SCAN+rVV10 relaxation in a fixed cell, 3 runs (cell with vacuum, 5 steps): from 19 s (24 atoms, 25 k-points) to 57 s (48 atoms, 12 k-points) on 16 vCPUs (AMD EPYC), summing to 2.1 min.", "r²SCAN+rVV10 single point, 6 runs: from 41 s (24 atoms, 64 k-points, cell with vacuum) to 84 s (48 atoms, 35 k-points, cell with vacuum) on 16 vCPUs (AMD EPYC), summing to 5.5 min.", "Together these used 3.3 vCPU-hours.", "These runs were for 3 cuts of its faces together."]}}